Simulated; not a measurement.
{"formula": "C18H28N2O9", "space_group": "C2", "property": "orbital make-up of the electronic states", "method": {"name": "r²SCAN+rVV10, with Löwdin's projections of the states", "program": "our DFT code", "known_error": "In our tests on 61 crystals, our DFT code and VASP agreed within 0.05 eV on a centre and 1 point on a share nine times in ten, but another choice of orbitals often changes a share by 10 to 60% of itself, and typically moves a centre by 0.1 eV, or by 0.3 for an early metal's d and 0.7 for a metal's p."}, "notes": ["Our DFT code projects the states on free atoms' orbitals, made orthogonal by Löwdin's method, and our own script averages over energy, so counts and shares are approximate.", "A shell's centre is the mean energy of the middle 80% of its filled states, over all its element's atoms, and its marks are the means around their 10% and 90% points. Its count includes its share of the bonds, so a formally empty shell has one too.", "What a shell has below the lowest energy that is counted, as in the 2s bands of N, O and F, is left out, so its count can be short.", "Energies are from the valence-band top, and states are counted down to −12 eV. A shell may have gaps between its marks, so its centre is a mean and needn't be a level. Weight in a distant band can pull a mark far out, and the centre too.", "The shares of the highest filled and the lowest empty state are means over any states that are degenerate with them. Those within 0.3 eV can differ, since a flatter band nearby can outweigh that state.", "The rest of the states lies in shells that aren't named, such as most elements' outer s, or in no orbital, as between the atoms.", "The remaining notes are on the crystal's structure and ground state.", "In a crystal of molecules, the gap in r²SCAN+rVV10 was typically 35 to 45% narrower than by G₀W₀ in our tests."], "structure": {"cell": {"a": 9.983, "b": 7.096, "c": 13.832, "beta": 92.54}, "sites": [["C", "4c", 0.1153, 0, 0.3981], ["C", "4c", 0.1229, 0.652, 0.1385], ["C", "4c", 0.1181, 0.4484, 0.6441], ["C", "4c", 0.1524, 0.8469, 0.3426], ["C", "4c", 0.1551, 0.6011, 0.5881], ["C", "4c", 0.1736, 0.157, 0.742], ["C", "4c", 0.2114, 0.1281, 0.433], ["C", "4c", 0.2138, 0.3195, 0.6795], ["C", "4c", 0.2252, 0.1741, 0.8478], ["H", "4c", 0.0109, 0.0196, 0.4142], ["H", "4c", 0.0138, 0.4287, 0.6612], ["H", "4c", 0.0437, 0.0393, 0.046], ["H", "4c", 0.0643, 0.1466, 0.7416], ["H", "4c", 0.0763, 0.7484, 0.3159], ["H", "4c", 0.0844, 0.3882, 0.8769], ["H", "4c", 0.0798, 0.6999, 0.5609], ["H", "4c", 0.0989, 0.7611, 0.9134], ["H", "4c", 0.1789, 0.3179, 0.1614], ["H", "4c", 0.179, 0.064, 0.89], ["H", "4c", 0.1829, 0.2477, 0.4764], ["H", "4c", 0.2062, 0.3525, 0.9625], ["H", "4c", 0.2105, 0.0229, 0.7145], ["H", "4c", 0.2385, 0.4666, 0.8605], ["O", "2a", 0, 0.1252, 0], ["O", "4c", 0.0553, 0.7941, 0.1133], ["O", "4c", 0.0765, 0.4901, 0.1543], ["O", "4c", 0.1967, 0.743, 0.9325], ["O", "4c", 0.2468, 0.2135, 0.1613], ["N", "4c", 0.1852, 0.3566, 0.8891]], "relaxed_in": "r²SCAN+rVV10", "starting_structure": "a measured one from the Crystallography Open Database"}, "values": {"filled_shells": {"C 2p": {"electrons_per_atom": 2.8, "centre_eV": -4.35, "lower_mark_eV": -8.9, "upper_mark_eV": -0.6}, "H 1s": {"electrons_per_atom": 0.6, "centre_eV": -5.66, "lower_mark_eV": -9.2, "upper_mark_eV": -2.4}, "O 2p": {"electrons_per_atom": 4.6, "centre_eV": -3.29, "lower_mark_eV": -7.3, "upper_mark_eV": -0.4}, "N 2p": {"electrons_per_atom": 3.9, "centre_eV": -7.04, "lower_mark_eV": -8.9, "upper_mark_eV": -3.8}}, "shares_within_0.3_eV_of_the_valence_band_top_percent": {"O 2p": 66, "C 2p": 30, "H 1s": 1, "N 2p": 1, "the rest": 2}, "shares_within_0.3_eV_of_the_conduction_band_bottom_percent": {"C 2p": 87, "H 1s": 3, "O 2p": 2, "the rest": 8}, "shares_of_the_highest_filled_state_percent": {"C 2p": 62, "O 2p": 35, "H 1s": 2, "N 2p": 1, "the rest": 1}, "shares_of_the_lowest_empty_state_percent": {"C 2p": 83, "H 1s": 4, "O 2p": 3, "the rest": 9}}, "ground_state": {"method": "r²SCAN+rVV10", "program": "our DFT code", "energy_above_hull_meV_per_atom": 223, "magnetic_order": "none"}, "run_times": {"this_property": ["Our DFT code, r²SCAN+rVV10 single point with density of states (57 atoms, 75 k-points, 400-point k-mesh for the density of states): 2.1 min on 16 vCPUs (AMD EPYC)."]}}